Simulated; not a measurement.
{"formula": "PrInO3", "space_group": "Pnma", "property": "point defect", "of": {"defect": "Mg on Pr's site"}, "method": {"name": "r²SCAN supercell at one k-point, searched from several starting structures in PBEsol, corrected for its size, and set against HSE06's band edges", "program": "VASP 6.6.1, with our DFT code for the band edges and the permittivity, and pydefect 0.10.1 for the correction", "known_error": "Twenty-four acceptors' levels were 0.26 eV from measured ones on average, and mostly too deep, and localised holes were up to 0.8 eV too deep; formation energies were 0.5 eV off for Schottky and Frenkel pairs, nearly all in halides, and a like calculation of neutral oxygen vacancies was 0.8 eV off."}, "notes": ["Charges from +3 to −1 were calculated, in a supercell of 80 atoms whose images lie 11.4 Å apart. There, at one mean-value k-point, away from Γ, VASP relaxed 15 defect structures with PBEsol, and then, with r²SCAN, the best at each charge that the defect held. A relaxation stops, often at its first step in the second functional, once it is predicted to gain under 4 meV more in the first or 8 meV in the second, and that gain is counted. One that runs out of steps may have up to 50 meV left. The size correction (after Kumagai and Oba) uses a static permittivity of 18 to 22 by axis.", "Aligned by the mean electrostatic potential, HSE06's valence-band top lies 0.67 eV below r²SCAN's, and its conduction-band bottom 0.14 eV above r²SCAN's, whose gap is 3.40 eV with the supercell's settings. The 4f electrons of Pr are held in the core, so any band edge, level or trapping that they would bring is left out. Unless it is said below, a deep level stays put while those edges move, so its depth changes by that edge's shift.", "The competing phases have Pr only as trivalent, so a real phase with another valence could raise the defect's least cost.", "A real Pr ion may take a hole itself, and turn tetravalent, so a state or level that has holes on other atoms may not be real.", "The remaining notes are on the crystal's structure and ground state.", "Pr is calculated as trivalent, with its 4f electrons held in the core, so their moment and levels are left out. Its PAW file is pslibrary's, regenerated with an added f projector that was set by agreement with VASP.", "Pr's filled 4f level can really lie above the anions' bands, and narrow the gap greatly.", "The gap in r²SCAN is usually too narrow, unless a real 4f level lies inside it."], "caution": "Some of these results are doubtful; see the notes after them.", "values": {"host_band_gap_eV": 4.21, "stable_charges": [1, 0, -1], "transition_levels": [{"charges": "+1/0", "above_valence_band_eV": null, "below_conduction_band_eV": null}, {"charges": "0/-1", "above_valence_band_eV": 0.77, "below_conduction_band_eV": 3.44, "kind": "hole localised at the defect"}], "formation_energy_with_fermi_level_at_valence_band_top_eV": {"+1": 2.16, "0": 2.53, "-1": 3.3}, "formation_energy_with_fermi_level_in_mid_gap_eV": 1.19, "growth_for_these_energies": {"favours_the_defect": "most", "chemical_potentials_from_elements_at_0_K_eV": {"Mg": -4.85, "Pr": -7.38}, "in_equilibrium_with": ["O₂ gas at 1000 K and 1 bar", "solid In₂O₃ from the Materials Project", "solid MgO from the Materials Project"]}, "unpaired_electrons_outside_4f_shells": {"+1": 0, "0": 1, "-1": 0}, "capture_of_a_carrier": {"charge_before": 0, "captures": "electron", "zero_phonon_line_eV": 3.44, "relaxation_energy_eV": 1.24, "mean_phonon_energy_meV": 47, "huang_rhys_factor": 26.6, "classical_barrier_to_nonradiative_capture_eV": 0.97, "emission_peak_if_radiative_eV": 2.2, "emission_width_at_300_K_eV": 0.67}}, "structure": {"cell": {"a": 5.958, "b": 8.205, "c": 5.676}, "sites": [["Pr", "4c", 0.0606, 0.25, 0.4812], ["In", "4a", 0, 0, 0], ["O", "4c", 0.4526, 0.25, 0.6182], ["O", "8d", 0.1971, 0.5618, 0.6945]], "relaxed_in": "r²SCAN", "starting_structure": "a calculated one from the Materials Project"}, "ground_state": {"method": "r²SCAN", "program": "our DFT code", "energy_above_hull_meV_per_atom": 0, "magnetic_order_without_4f_moments": "none"}, "notes_on_the_results": {"notes": ["The level (+1/0) isn't settled, since if the localised hole comes out too deep, it comes out too near the valence band. The crossing (+1/−1) doesn't depend on that, and lies 0.57 eV above the valence-band top. At the level (0/−1) the hole is localised on a pair of O that were 2.95 Å apart. Its energy is taken from the orbital that it empties, in the distorted cell with that orbital filled, since r²SCAN would spread it out, and moves with the valence-band top from r²SCAN to HSE06.", "At a charge of −1, it has 4 O at 2.00 to 2.32 Å, where Pr had 6 O at 2.36 to 2.67 Å (of which 2 O are now 3.37 Å away), and lies 0.4 Å off the site. At a charge of +1, it has 6 O at 2.09 to 2.45 Å, where Pr had 6 O at 2.36 to 2.67 Å, and lies 0.5 Å off the site, and one O atom has moved 1.1 Å towards the defect's site, and two O have formed a bond of 1.55 Å. At a charge of 0 the defect has the localised hole. It is shared by two O, which close from 2.95 to 2.46 Å and hold 44% and 41% of its orbital.", "At a charge of 0 the defect can capture an electron from the conduction-band bottom, which frees 3.44 eV. The atoms then move, by 3.3 amu^½ Å in mass-weighted distance, and give 1.24 eV to phonons, so the emission peaks at 2.20 eV. Of that relaxation, 0.33 eV is the correction for the cell's size, mostly for the ions' polarisation beyond it. The motion and its forces are only those within the cell. By the forces that set off that motion, the phonons' mean energy is 47 meV, and so the Huang–Rhys factor is 27. That makes the band 0.57 eV wide at half its height in the cold, and 0.67 eV at 300 K. The two states' parabolas cross 0.97 eV up, which is the classical barrier to capture without light. Any error in HSE06's gap passes into these energies. Stiff modes rule the phonons' mean energy, so the Huang–Rhys factor is a lower bound. In our tests in GaN, this method's emission peaks were 0.15 to 0.9 eV too low.", "By this method a hole also traps itself in the perfect crystal, by 0.27 eV, so no more than the rest of its depth binds it to the defect.", "These numbers aren't settled, and are only for information. Counted from the valence-band top, the runs put the level (+1/0) at 0.37 eV.", "O₂ is taken as no richer than at 1000 K and 1 bar, and all else is at 0 K. With the Fermi level less than 0.91 eV below the conduction-band bottom its energy is below zero, so it would form until it had pushed the Fermi level back.", "The charge 0 is stable by only 0.20 eV, which is within this method's error, so it may not be stable at all. This Mg has no valence electron left to give once the defect's charge is −1, so at +1 the further holes are on the host's atoms. Only the nearest neighbours are listed, so longer bonds may be left out. HSE06 often makes so wide a gap too narrow, by a few tenths of an eV or, in the widest, by over 2 eV, so levels may lie further from one edge or both than is given, and one just inside the true gap may be missed. The edges' error also passes into the formation energies of charged states, and of those with a shallow or localised carrier.", "The remaining notes are on the crystal's structure and ground state.", "Learned potentials relaxed some other structures of this formula and put them higher, and DFT didn't calculate them, so one may still be lower."]}, "run_times": {"this_property": ["Our DFT code, r²SCAN single point (20 atoms, 36 k-points): 7 s on 4 vCPUs (AMD EPYC 9R45).", "Our DFT code, HSE06 single point with band energies (20 atoms, 24 k-points, bands at 2 k-points): 57 s on 16 vCPUs (AMD EPYC).", "Our DFT code, r²SCAN single point with band energies (20 atoms, 64 k-points, bands at 4 k-points): 18 s on 4 vCPUs (Intel Xeon 6975P-C).", "Our DFT code, r²SCAN DFPT Γ-point phonons, permittivity and Born charges with their ground state (20 atoms, 36 k-points, 144-point k-mesh for the field's response in a reduced basis): 27 min on 4 vCPUs (Intel Xeon 6975P-C).", "pydefect, finite-size charge corrections, 27 runs: 2 to 3 s each on 4 vCPUs (AMD EPYC), summing to 61 s.", "Its runs, timed or not, include those on the perfect crystal, and any on an element, but not those behind its hull of competing phases."]}}